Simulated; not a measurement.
{"formula": "Ba2AgSi3", "space_group": "Fddd", "property": "effective masses", "method": {"name": "HSE06 with spin–orbit coupling for the holes and without phonons, as the bare bands' conductivity masses, averaged over each edge's carriers at 300 K", "program": "dft"}, "notes": ["Coordinates of k are in the reciprocal axes of the conventional cell.", "The remaining notes are on the crystal's structure and ground state.", "In an intermetallic compound, boride, carbide or silicide of a transition metal, the gap in r²SCAN can be too wide as well as too narrow."], "caution": "Some of these results are doubtful; see the notes after them.", "values": {"electron_mass_mₑ": 0.78, "electron_mass_in_the_lightest_direction_mₑ": 0.52, "electron_mass_in_the_heaviest_direction_mₑ": 1.2, "electron_density_of_states_mass_mₑ": 0.81, "effective_density_of_conduction_states_at_300_K_per_cm3": 1.8e+19, "hole_mass_mₑ": 0.95, "hole_mass_in_the_lightest_direction_mₑ": 0.67, "hole_mass_in_the_heaviest_direction_mₑ": 1.3, "hole_density_of_states_mass_mₑ": 2.4, "effective_density_of_valence_states_at_300_K_per_cm3": 9.1e+19}, "structure": {"origin_choice": 2, "cell": {"a": 8.615, "b": 14.934, "c": 19.893}, "sites": [["Ba", "16g", 0.125, 0.125, 0.0006], ["Ba", "16g", 0.125, 0.125, 0.5004], ["Ag", "16f", 0.125, 0.292, 0.125], ["Si", "16f", 0.125, 0.4653, 0.125], ["Si", "32h", 0.114, 0.2953, 0.878]], "relaxed_in": "r²SCAN", "starting_structure": "a measured one from the Crystallography Open Database"}, "ground_state": {"method": "r²SCAN", "program": "dft", "energy_above_hull_meV_per_atom": 0, "magnetic_order": "none"}, "notes_on_the_results": {"notes": ["Electrons at 300 K, from the DFT code's levels in HSE06, without spin–orbit coupling, which in r²SCAN hardly moves the levels near the edge. The sums are on a k-mesh of 960 points, which is filled where there are carriers. HSE06's levels were found at 22 distinct points, and give a gap of 0.17 eV. The electrons lie in one valley at Γ.", "Over all their valleys, the conductivity mass is 0.52 mₑ along b, 0.91 along a and 1.19 along c, with a harmonic mean of 0.78. The density-of-states mass is 0.81 mₑ, and so the complexity factor is 1.1, which is that mass over the conductivity mass's harmonic mean in all three directions, both unrounded, to the power 3/2. Among the calculated states within 0.1 eV of the edge, the next band lies at least 0.04 eV higher at the same wavevector.", "The sums are corrected by the error that their k-mesh leaves in r²SCAN, which changes the mean mass by 6%.", "The least direct gap is only 0.19 eV. Light masses often go nearly as that gap, and then share HSE06's error in it. Their mean at 300 K can be well above the mass at the edge itself.", "Holes at 300 K, from the DFT code's levels in HSE06, with spin–orbit coupling. The sums are on a k-mesh of 768 points, which is filled where there are carriers. HSE06's levels were found at 71 distinct points, and give a gap of 0.17 eV. The holes lie in four valleys near k = (0.23, 0, 0.42). Another maximum is 0.36 eV further from the gap, in one valley at the zone-boundary point k = (0, 1, 0).", "Over all their valleys, the conductivity mass is 0.67 mₑ along c, 1.14 along b and 1.27 along a, with a harmonic mean of 0.95. The density-of-states mass is 2.37 mₑ, and so the complexity factor is 3.9, which is that mass over the conductivity mass's harmonic mean in all three directions, both unrounded, to the power 3/2. Among the calculated states within 0.1 eV of the edge, the next band lies at least 0.20 eV lower at the same wavevector.", "The sums are corrected by the error that their k-mesh leaves in r²SCAN, which changes the mean mass by 3%.", "By our limits, HSE06 was made self-consistent on a thinned k-mesh here. In our tests such a mesh left light masses up to 18% off where the direct gap was under 0.8 eV.", "The least direct gap is only 0.20 eV. Light masses often go nearly as that gap, and then share HSE06's error in it. Their mean at 300 K can be well above the mass at the edge itself.", "The remaining notes are on the crystal's structure and ground state.", "Learned potentials relaxed some other structures of this formula and put them higher, and DFT didn't calculate them, so one may still be lower."], "on_the_method": {"known_error": "We have no test on so narrow a gap, and in our tests on 15 crystals without moments and with gaps over 1 eV, HSE06's electron masses were typically 10% from the measured ones, while holes' are less sure."}}, "run_times": {"this_property": ["HSE06 single point with band energies, 7 runs (24 atoms, 45 k-points): from 42 s (bands at 2 k-points) to 80 s (bands at 7 k-points) on 32 vCPUs (AMD EPYC), summing to 6.6 min.", "r²SCAN single point with band energies, 8 runs (24 atoms, 12 k-points): from 9 s (bands at 13 k-points) to 18 s (bands at 33 k-points) on 16 vCPUs (AMD EPYC), summing to 1.8 min.", "r²SCAN single point with band energies, 5 runs (24 atoms, 12 k-points): from 11 s (bands at 5 k-points) to 23 s (bands at 10 k-points) on 4 vCPUs (AMD EPYC), summing to 88 s.", "r²SCAN+SOC single point with band energies, 15 runs (24 atoms, 12 k-points): from 34 s (bands at 1 k-point) to 2.2 min (bands at 30 k-points) on 32 vCPUs (AMD EPYC), summing to 24 min.", "HSE06+SOC single point with band energies, 10 runs (24 atoms, 9 k-points): from 1.9 min (bands at 1 k-point) to 5.8 min (bands at 10 k-points) on 32 vCPUs (AMD EPYC), summing to 40 min.", "Together these used 38 vCPU-hours."]}}